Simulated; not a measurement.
{"fragment": "AlCl", "formula": "AlCl", "face": "Rh(111)", "about": "Part of a network of reactions for the thermal atomic layer deposition of Rh on itself. The slab was cut from the crystal at rev-vdW-DF2's lattice (a = 3.811 Å), and is 6.6 Å thick, with its lowest 50% of atoms held. In rev-vdW-DF2's tests of this slab with Cl, CO and an adatom, a finer k-mesh than the energies' moved an energy of adsorption by up to 0.01 eV (0.6%), a wider cell (where the site was the same) by 0.04 eV (2.1%), and more held layers by 0.06 eV (3.0%), where the percentages are of those energies' mean size. The clean slab has no moment in rev-vdW-DF2, but r²SCAN+rVV10 has a magnetic state that is 3 meV an atom lower, which isn't used.", "method": "Plane-wave PAW DFT. rev-vdW-DF2 made the structures and vibrations, from starts that learned potentials proposed, and r²SCAN+rVV10, optB88-vdW and RPBE are single points on those structures. optB88-vdW is close kin to rev-vdW-DF2, so their agreement shows little, and RPBE has no dispersion, so it binds large fragments too weakly. A star marks what is adsorbed. Each fragment is alone in its cell on a clean face, where a film that grows is crowded and rough. Energies are electronic, with no zero-point energy unless they say so. The slab is Rh64, with its lowest 32 atoms held, in a cell of 1.01 nm² by 22.5 Å, with a dipole correction. Its k-mesh is 2×2 shifted for structures and 3×3 shifted for energies, which are extrapolated from a Gaussian smearing of 0.2 eV. Each energy had a search for lower electronic states. rev-vdW-DF2's also tested for a magnet, and the other methods have spin only where it found one. Free molecules and solids were relaxed in rev-vdW-DF2 too, in cells and meshes of their own, and each method has one cutoff for them and the slab. Atoms count as bonded within 1.22 times the sum of their covalent radii plus 0.1 Å, and hollows of different stacking aren't told apart. Wavenumbers are with the slab held still, so by the reduced mass the stretch of a bond to one of its atoms is too low, by up to about half where that atom is much the lighter.", "search": "The learned potential PET-MAD relaxed 40 starts, which were made by docking it at random sites. It then tried 16 changes to the lowest. Another learned potential relaxed 48 more starts. DFT relaxed 3 of the proposed structures.", "known_errors": ["Against 9 binding energies of H, O and small molecules on Ru, Rh and Ir, derived from measurements, the mean absolute error was 0.33 eV (29% of the mean size) in rev-vdW-DF2, 0.49 (43%) in r²SCAN+rVV10, 0.33 (29%) in optB88-vdW and 0.29 (25%) in RPBE. In rev-vdW-DF2, all of them were too strong. RPBE's error is mostly that of NH₃ and two alkanes, which it binds too weakly or not at all. In rev-vdW-DF2, 7 differences between them of over 0.2 eV (0.61 on average) were 25% off, and 100% had the right sign. So rev-vdW-DF2 missed our pass mark (0.2 eV and 25%, with differences under 50% off and 85% right in sign). Trends between faces are barely tested. No measured case had a halogen, a precursor or a large ligand, or was on Mo or a compound.", "In all 26 whole reactions that were checked against tabulated enthalpies (of metal halides, carbonyls and RuO₄), all four methods put the way from the gaseous precursor to the film too far uphill, by a mean 1.6 to 1.9 eV a molecule (47% to 57% of the mean size). Their spread doesn't show this error, and how it's shared among the steps is unknown.", "A random 75 early fragments were searched again, about three times as hard and from another seed. In rev-vdW-DF2 that found a state over 0.1 eV lower (3% of a mean formation energy) in 6 of them, by at most 0.8 eV. The larger ones among them had had about 50 to 65 starts on PET-MAD, where later ones have 112."], "adsorption_energy_eV": {"reaction": "AlCl(g) → AlCl*", "rev-vdW-DF2": -3.33, "r²SCAN+rVV10": -3.87, "optB88-vdW": -3.29, "RPBE": -2.87, "range": "1.00 eV, 30% of their mean size (0.58 eV without RPBE)", "signs": "agree"}, "formation_energy_eV": {"reaction": "Al(solid) + HCl(g) → AlCl* + 0.5 H2(g)", "rev-vdW-DF2": -2.95, "r²SCAN+rVV10": -3.1, "optB88-vdW": -3.09, "RPBE": -2.53, "range": "0.57 eV, 20% of their mean size (0.15 eV without RPBE)", "signs": "agree"}, "desorption": {"about": "Whole, by detailed balance with an ideal gas, assuming that every collision sticks with no barrier, on 15 sites a nm². It may react sooner. The adsorbate's atoms vibrate harmonically on a rigid slab, with imaginary modes and those under 50 cm⁻¹ raised to that, which understates the entropy of what is loosely bound.", "°C": [200, 300, 400], "rev-vdW-DF2_zero_point_change_on_adsorbing_eV": 0.04, "free_energy_of_adsorption_at_10_Pa_eV": {"rev-vdW-DF2": [-2.16, -1.93, -1.69], "r²SCAN+rVV10": [-2.69, -2.46, -2.23], "optB88-vdW": [-2.12, -1.88, -1.65], "RPBE": [-1.69, -1.46, -1.23]}, "log10_rate_constant_per_s": {"rev-vdW-DF2": [-19.0, -13.0, -8.8], "r²SCAN+rVV10": [-24.6, -17.6, -12.7], "optB88-vdW": [-18.5, -12.6, -8.4], "RPBE": [-14.0, -8.9, -5.3], "range": [10.6, 8.7, 7.4], "range_without_RPBE": [6.1, 5.0, 4.3]}}, "in_rev-vdW-DF2": {"bonded": "Al to 3 Rh", "bonds_to_the_slab_Å": {"Al1–Rh(s)": [2.46, 2.46, 2.46]}, "own_bonds_Å": {"Al1–Cl2": 2.1}, "bader_charge_e": 1.13, "bader_charges_e": {"Al1": 1.92, "Cl2": -0.79}, "work_function_eV": {"clean": 5.43, "with_it": 5.74}, "d_band_centre_of_the_bonded_atoms_when_clean_eV": -1.77, "largest_move_of_a_slab_atom_Å": 0.07, "wavenumbers_cm-1": "46 47 147 150 194 569", "poses_and_their_eV_above_it_on_the_structures_mesh": [["Al to 3 Rh", 0.0], ["Al to 3 Rh", 0.05]], "structure_Å": "Al1 0.00 0.00 1.89; Cl2 0.00 -0.01 3.99; Rh(s) 1.39 -0.80 0.03; Rh(s) -0.01 1.62 0.04; Rh(s) -1.41 -0.80 0.03"}, "run_times": ["a search for a fragment's poses with the learned potential PET-MAD (66 atoms): 122 s on 16 vCPUs (AMD EPYC).", "relaxations with a learned potential, and not DFT (66 atoms): 6 s on one shared H100.", "rev-vdW-DF2 relaxation of a slab, 4 runs (64 to 66 atoms): 27 to 196 s each on 16 vCPUs (AMD EPYC, Intel Xeon).", "rev-vdW-DF2 single point on a slab, with a search for lower electronic states, 3 runs (64 to 66 atoms): 21 to 556 s each on 16 vCPUs (AMD EPYC, Intel Xeon).", "r²SCAN+rVV10 single point on a slab, with a search for lower electronic states, 2 runs (64 to 66 atoms): 103 to 123 s each on 16 vCPUs (AMD EPYC).", "optB88-vdW single point on a slab, with a search for lower electronic states, 2 runs (64 to 66 atoms): 43 to 127 s each on 16 vCPUs (AMD EPYC).", "RPBE single point on a slab, with a search for lower electronic states, 2 runs (64 to 66 atoms): 26 to 43 s each on 16 vCPUs (AMD EPYC, Intel Xeon).", "rev-vdW-DF2 force constants of an adsorbate by finite differences in the DFT code (66 atoms): 180 s on 16 vCPUs (AMD EPYC)."]}